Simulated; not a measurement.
{"formula": "BaRu3O9", "space_group": "P2_1/m", "property": "Bader charges", "method": {"name": "r²SCAN, with Bader's analysis of the density", "program": "our DFT code", "known_error": "In our tests on over 100 crystals, our DFT code's and VASP's mean charges of an element differed by 0.01 e in the median, and by about 0.3 e at most, in perchlorates, where our DFT code's match a calculation with all the electrons."}, "notes": ["Sites are numbered by element in the order of the structure's list, and are given only where an element's atoms differ by 0.05 e or more.", "A Bader charge is not an oxidation state: in a salt it's usually smaller, and in an alloy it also counts how the atoms share the space.", "Our own script averages the atoms' charges, and gives any maximum of the density on a bond between two like atoms of a non-metal or metalloid to those atoms.", "Electrons between the atoms, as in an electride, count as an atom's unless the density has a maximum there.", "The remaining notes are on the crystal's structure and ground state.", "Without a U, r²SCAN can turn an insulating oxide or halide with moments into a metal.", "r²SCAN can give a metal moments that are too large, or that the real one lacks, and can choose the wrong order."], "caution": "The crystal's structure or ground state is in some doubt; see the notes after the results.", "values": {"mean_charges_e": {"Ba": 1.65, "Ru": 2.2, "O": -0.92}, "charges_of_unlike_sites_e": {"O1": -0.85, "O2": -0.9, "O3": -0.95, "O4": -0.95, "O5": -0.82, "O6": -1.0}, "mean_basin_volumes_Å3": {"Ba": 21.7, "Ru": 9.9, "O": 12.7}}, "structure": {"cell": {"a": 5.674, "b": 7.535, "c": 7.824, "beta": 94.09}, "sites": [["Ba", "2e", 0.0312, 0.25, 0.4297], ["Ru", "2a", 0, 0, 0], ["Ru", "4f", 0.4718, 0.0033, 0.6971], ["O", "2e", 0.0393, 0.25, 1.0057], ["O", "2e", 0.4192, 0.25, 0.687], ["O", "2e", 0.4824, 0.25, 0.2967], ["O", "4f", 0.1736, 0.5195, 0.7931], ["O", "4f", 0.2901, 0.526, 0.1276], ["O", "4f", 0.2928, 0.5282, 0.4752]], "relaxed_in": "r²SCAN", "starting_structure": "a calculated one from the Alexandria database"}, "ground_state": {"method": "r²SCAN", "program": "our DFT code", "energy_above_hull_meV_per_atom": 89, "magnetic_order": "antiferromagnetic"}, "notes_on_the_results": {"notes": ["The remaining notes are on the crystal's structure and ground state.", "The ground state leaves out spin–orbit coupling, which is strong on Ru, and can change or remove the moments, and with them the order and any gap."]}, "run_times": {"this_property": ["Our DFT code, r²SCAN single point with Bader charges (52 atoms, 140 k-points, spin-polarised): 2.4 min on 16 vCPUs (AMD EPYC)."]}}